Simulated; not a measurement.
{"formula": "BaAgSeF", "space_group": "P4/nmm", "property": "shifts of the vibrations at Γ with pressure", "method": {"name": "harmonic modes at Γ, from force constants by perturbation theory in r²SCAN, in cells with 2% less and more volume, with the shape and atoms relaxed", "program": "The DFT code, with our own scripts for the modes and their slopes", "known_error": "In our tests on 14 insulators without moments, half of 62 measured slopes, all under 10 cm⁻¹ per GPa, were met within 0.4, and nine in ten within 1.1."}, "notes": ["A Grüneisen parameter is −d ln ν/d ln V, and a slope is that times the frequency over the bulk modulus, both at zero pressure and 0 K.", "Under 50 cm⁻¹ neither a Grüneisen parameter nor a slope counts as a value, since a small error in the forces can change them much.", "In our tests, two codes' Grüneisen parameters differed by up to 0.15 for lines above 170 cm⁻¹, and mostly by up to 0.4 for those from 90 to 150, and none under 90 was compared. For a line near 90 cm⁻¹ that pressure softens fast, they were −5.9 and −4.4.", "Polar modes are taken at their transverse frequencies.", "The remaining notes are on the crystal's structure and ground state.", "r²SCAN puts Cu's and Ag's filled d levels too high, so such a compound's gap is typically 0.6 to 1.1 eV too narrow, and can close."], "structure": {"origin_choice": 2, "cell": {"a": 4.354, "c": 9.489}, "sites": [["Ag", "2a", 0.75, 0.25, 0], ["Ba", "2c", 0.25, 0.25, 0.3411], ["Se", "2c", 0.25, 0.25, 0.8185], ["F", "2b", 0.75, 0.25, 0.5]], "relaxed_in": "r²SCAN", "starting_structure": "a calculated one from the Materials Project"}, "values": {"highest_mode_slope_cm-1_per_GPa": 5.8, "highest_mode_gruneisen_parameter": 1.12, "least_gruneisen_parameter_of_modes_from_50_cm-1": 1.0, "modes": [{"frequency_cm-1": 49, "symmetry": "Eu", "allowed_in": "infrared", "gruneisen_parameter": null, "slope_cm-1_per_GPa": null, "kinetic_energy_and_motion": "Ag 64%, Ba 31%"}, {"frequency_cm-1": 54, "symmetry": "Eg", "allowed_in": "Raman", "gruneisen_parameter": 2.1, "slope_cm-1_per_GPa": 2.2, "kinetic_energy_and_motion": "Ag 64%, Se 27%"}, {"frequency_cm-1": 68, "symmetry": "B1g", "allowed_in": "Raman", "gruneisen_parameter": 2.6, "slope_cm-1_per_GPa": 3.5, "kinetic_energy_and_motion": "Ag 100%; stretches Ag–Se"}, {"frequency_cm-1": 76, "symmetry": "A2u", "allowed_in": "infrared", "gruneisen_parameter": 2.1, "slope_cm-1_per_GPa": 3.1, "kinetic_energy_and_motion": "Ba 52%, Ag 30%"}, {"frequency_cm-1": 86, "symmetry": "Eg", "allowed_in": "Raman", "gruneisen_parameter": 1.7, "slope_cm-1_per_GPa": 2.8, "kinetic_energy_and_motion": "Ba 82%, Ag 16%"}, {"frequency_cm-1": 99, "symmetry": "Eu", "allowed_in": "infrared", "gruneisen_parameter": 3.4, "slope_cm-1_per_GPa": 6.5, "kinetic_energy_and_motion": "Se 76%, Ba 18%; stretches Ag–Se"}, {"frequency_cm-1": 121, "symmetry": "A2u", "allowed_in": "infrared", "gruneisen_parameter": 2.1, "slope_cm-1_per_GPa": 4.8, "kinetic_energy_and_motion": "Se 56%, Ag 37%; stretches Ag–Se"}, {"frequency_cm-1": 121, "symmetry": "A1g", "allowed_in": "Raman", "gruneisen_parameter": 1.2, "slope_cm-1_per_GPa": 2.8, "kinetic_energy_and_motion": "Ba 76%, Se 24%"}, {"frequency_cm-1": 132, "symmetry": "Eg", "allowed_in": "Raman", "gruneisen_parameter": 2.4, "slope_cm-1_per_GPa": 6.2, "kinetic_energy_and_motion": "Se 72%, Ag 19%; stretches Ag–Se"}, {"frequency_cm-1": 159, "symmetry": "A1g", "allowed_in": "Raman", "gruneisen_parameter": 1.0, "slope_cm-1_per_GPa": 3.1, "kinetic_energy_and_motion": "Se 76%, Ba 24%; stretches Ag–Se"}, {"frequency_cm-1": 200, "symmetry": "Eu", "allowed_in": "infrared", "gruneisen_parameter": 1.83, "slope_cm-1_per_GPa": 7.0, "kinetic_energy_and_motion": "F 89%; stretches Ba–F"}, {"frequency_cm-1": 206, "symmetry": "B1g", "allowed_in": "Raman", "gruneisen_parameter": 1.64, "slope_cm-1_per_GPa": 6.5, "kinetic_energy_and_motion": "F 100%; stretches Ba–F"}, {"frequency_cm-1": 247, "symmetry": "Eg", "allowed_in": "Raman", "gruneisen_parameter": 1.25, "slope_cm-1_per_GPa": 5.9, "kinetic_energy_and_motion": "F 98%; stretches Ba–F"}, {"frequency_cm-1": 267, "symmetry": "A2u", "allowed_in": "infrared", "gruneisen_parameter": 1.12, "slope_cm-1_per_GPa": 5.8, "kinetic_energy_and_motion": "F 87%; stretches Ba–F"}], "bulk_modulus_GPa": 52, "percent_change_of_axes_for_1_percent_of_volume": {"a": 0.24, "c": 0.52}}, "ground_state": {"method": "r²SCAN", "program": "dft", "energy_above_hull_meV_per_atom": 0, "magnetic_order": "none"}, "notes_on_the_results": {"notes": ["A separate calculation of its harmonic spectrum, by frozen waves, found no imaginary mode at its own wavevectors."]}, "run_times": {"this_property": ["r²SCAN relaxation in a fixed cell, 7 runs (8 atoms, 216 k-points): from 12 s (1 step) to 20 s (2 steps) on 4 vCPUs (AMD EPYC), summing to 1.9 min.", "r²SCAN DFPT Γ-point phonons with their ground state, 3 runs (8 atoms, 72 k-points): 20 to 26 s each on 16 vCPUs (Intel Xeon), summing to 66 s.", "Together these used 25 vCPU-minutes."]}}